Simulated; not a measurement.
{"formula": "Sr3AgN", "space_group": "Pm-3m", "property": "relaxed structure and formation energy", "method": {"name": "r²SCAN+rVV10", "program": "dft"}, "notes": ["A learned potential took the relaxation's first steps, and DFT finished it. No distortion of lower symmetry was looked for, except any that an order of spins or orbitals brings, so the crystal may be unstable against one.", "The hull is built from a list of measured and predicted phases of these elements, in the same method. Most of those were relaxed by a learned potential and then loosely by DFT, which in a few left the potential's cell as it was.", "In our tests the cohesive energies of 22 transition metals missed by 0.4 eV per atom on average, and a compound carries its elements' errors in proportion.", "The states at the Fermi level are averaged over about 0.1 eV.", "The formation energy is relative to fcc Sr (ferromagnetic in r²SCAN+rVV10, unlike the real metal; the moments lower that metal by about 8 meV per Sr atom), fcc Ag and N₂ molecules.", "Our list of phases has no other structure of this formula, so none was compared."], "structure": {"cell": {"a": 5.195}, "sites": [["Sr", "3c", 0, 0.5, 0.5], ["Ag", "1a", 0, 0, 0], ["N", "1b", 0.5, 0.5, 0.5]], "relaxed_in": "r²SCAN+rVV10", "before_relaxation": {"source": "a calculated one from the Alexandria database", "space_group": "Pm-3m", "cell": {"a": 5.263}, "sites": [["Sr", "3c", 0, 0.5, 0.5], ["Ag", "1a", 0, 0, 0], ["N", "1b", 0.5, 0.5, 0.5]]}}, "values": {"formation_energy_eV_per_atom": -0.459, "energy_above_hull_meV_per_atom": 80, "cohesive_energy_eV_per_atom": 3.22, "band_gap_eV": 0.0, "states_at_fermi_level_per_eV_per_atom": 0.53, "unenhanced_sommerfeld_coefficient_mJ_per_K2_per_mol_of_atoms": 1.25, "density_g_per_cm3": 4.56, "volume_Å3_per_atom": 28.04, "magnetic_order": "none", "dimensions_of_bonding": 3, "is_polar": false, "nearest_neighbours_Å": {"Sr–N": 2.6, "Sr–Ag": 3.67}, "neighbours": {"Sr": "2 N at 2.60 Å (180° apart), 8 Sr at 3.67 Å and 4 Ag at 3.67 Å", "Ag": "12 Sr at 3.67 Å [cuboctahedron]", "N": "6 Sr at 2.60 Å [NSr₆ octahedron]"}, "lowest_mixture_of_other_formulas": [{"formula": "Sr2N", "space_group": "R-3m", "share_of_atoms": 0.6, "formation_energy_eV_per_atom": -0.724, "structure_is_from": "the Materials Project"}, {"formula": "SrAg", "space_group": "Pnma", "share_of_atoms": 0.4, "formation_energy_eV_per_atom": -0.262, "structure_is_from": "the Materials Project"}], "energy_above_that_mixture_meV_per_atom": 80}, "notes_on_the_results": {"notes": ["No lower state came from starting with parallel or opposed spins. The first, coarse run had moments, which died in the relaxation."], "on_the_method": {"known_error": "On compounds with a large volume per atom in our tests, it missed measured formation enthalpies by 0.06 eV per atom and volumes by 1.7% on average. Its competing phases and elements may have used any of our builds. Put on one zero, their energies agreed within 0.13 meV per atom in nine of ten, but about one magnetic run in fifty ended in another state."}}, "run_times": {"relaxation_and_ground_state": ["The learned potential PET-MAD, first guess at the structure, which DFT may not use (5 atoms): 10 s on 4 vCPUs (AMD EPYC).", "r²SCAN+rVV10 single point, 8 runs: from 5 s (5 atoms, 54 k-points, spin-polarised) to 31 s (10 atoms, 128 k-points, spin-polarised, light settings) on 4 vCPUs (AMD EPYC), summing to 90 s.", "r²SCAN+rVV10 relaxation, 2 runs (5 atoms, 256 k-points, spin-polarised, 4 steps): 14 to 18 s each on 4 vCPUs (AMD EPYC).", "r²SCAN+rVV10 single point with band energies (5 atoms, 500 k-points, bands at 78 k-points): 13 s on 4 vCPUs (AMD EPYC).", "Together these used 9.7 vCPU-minutes."]}}